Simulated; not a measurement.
{"material": "amorphous Ta₅₀Hf₃₅Nb₁₅ oxide", "family": "amorphous high-κ oxides", "design": {"base": "Ta", "second": "Nb", "second_percent": 15, "third": "Hf", "third_percent": 35, "fourth": null, "fourth_percent": 0, "nitrogen": 0}, "nominal_atomic_percent": {"Hf": 10.53, "Nb": 4.51, "O": 69.92, "Ta": 15.04}, "method": "One cell of this glass, which learned potentials quenched from the melt and DFT then relaxed. One cell's values scatter about the glass's. Springs kept the hot anions from pairing. So fast a quench leaves more disorder than a real glass has, and the composition may really crystallise or unmix. VASP then calculated the cells in r²SCAN+rVV10 at one k-point, without spin. A cell counts as relaxed if no force is over 0.15 eV/Å. A learned potential proposes how the ions follow a strain or a field, and directions in which it slides are pinned. That can leave one cell's modulus a fifth too high. The moduli are Voigt's averages, an upper bound. Neighbours are counted within 1.32 times the cation's usual distance to its three nearest anions, and their means are over the cations. The mean bond length averages each kind of bond's median. The formation energy is from the elements' crystals and molecules, whose runs had their own cutoff and k-meshes, with no correction. The electrons' responses are plain r²SCAN's. The spectrum is of independent electrons on a finer mesh, with the empty bands raised by HSE06's shift. Tauc's line is fitted where α is 30,000 to 200,000 per cm, and no gap is given where it ends well below the cells' lowest transitions. The index is at 633 nm, from ε∞ in a finite field, with that spectrum's dispersion.", "check_against_measurements": {"summary": "Against measurements on dense films and bulk glasses of oxides and oxynitrides, this method's mean error, and its root-mean-square error in a change, were: density 1% low and 5% (45 cases); Young's modulus 18% low and 21% (29 cases); index 1% high and 3% (34 cases); dielectric constant κ 3% low and 37% (76 cases); Tauc gap 13% low and 23% (31 cases, and 1 with no value). Over amorphous materials of all sorts, they were 1% high and 2% for 50 bond lengths, and 1% high and 13% for 53 coordination numbers. No formation energy or thermal conductivity was compared.", "properties": {"density": {"bar": "met", "least_change_taken_as_resolved": "12%"}, "Young's modulus": {"bar": "missed, with an error in a change of 21% (23% among films), against a bar of 11% and 64% for predicting no change", "least_change_taken_as_resolved": "26%"}, "refractive index": {"bar": "missed, with an error in a change of 4.1% among films, against a bar of 3.5% and 19% for predicting no change", "least_change_taken_as_resolved": "7%"}, "dielectric constant κ": {"bar": "missed, with an error in a change of 37% (45% among films), against a bar of 15% and 90% for predicting no change", "least_change_taken_as_resolved": "57%"}, "Tauc gap": {"bar": "missed, with an error in a change of 23%, against a bar of 9% and 39% for predicting no change", "least_change_taken_as_resolved": "26%"}, "mean bond length": {"bar": "missed, with an error in a change of 2.7% among films, against a bar of 2% and 22% for predicting no change", "least_change_taken_as_resolved": "4%"}, "mean coordination number": {"bar": "missed, with an error in a change of 13% (15% among films), against a bar of 10% and 69% for predicting no change", "least_change_taken_as_resolved": "17%"}}}, "atoms_in_the_cell": {"Hf": 11, "Nb": 5, "O": 72, "Ta": 15}, "density_g_per_cm3": 7.725, "youngs_modulus_gpa": 122.837, "mean_coordination": 6.097, "mean_bond_length_angstrom": 2.033, "formation_energy_ev_per_atom": -3.22, "static_dielectric_constant": 18.204, "refractive_index": 2.135, "tauc_gap_ev": 4.25, "bulk_modulus_gpa": 91.782, "shear_modulus_gpa": 48.098, "electronic_dielectric_constant": 4.376, "hse06_gap_between_levels_at_gamma_ev": 4.253, "failures": [], "structure_from_the_learned_potential": {"cubic_cell_side_angstrom": 11.206, "positions_angstrom": {"Hf": [[0.192, 8.04, 7.293], [4.562, 2.738, 8.538], [10.344, 8.082, 3.634], [6.679, 4.727, 10.819], [10.662, 4.977, 8.297], [8.133, 6.383, 2.264], [5.07, 10.45, 7.848], [10.065, 10.334, 9.832], [0.772, 3.363, 5.042], [8.267, 10.225, 1.94], [2.232, 9.525, 10.992]], "Nb": [[7.621, 2.971, 6.498], [4.998, 0.158, 3.132], [2.876, 9.691, 5.409], [4.991, 5.199, 2.762], [4.27, 2.333, 1.183]], "O": [[7.7, 4.788, 6.112], [2.713, 4.13, 9.105], [2.618, 7.82, 5.242], [9.105, 6.493, 4.244], [11.169, 8.138, 5.387], [8.609, 8.566, 5.953], [4.11, 8.941, 0.308], [9.995, 6.32, 6.973], [10.116, 8.706, 11.105], [1.451, 10.403, 1.433], [10.303, 10.21, 3.063], [6.779, 10.263, 6.885], [4.99, 4.807, 4.75], [8.19, 5.791, 0.411], [9.828, 3.566, 1.704], [7.637, 2.327, 4.747], [1.073, 7.596, 3.061], [11.179, 1.923, 6.23], [11.16, 0.186, 8.225], [4.164, 6.887, 3.769], [6.435, 7.04, 5.323], [5.277, 4.15, 0.948], [0.965, 4.653, 3.286], [5.056, 1.192, 4.652], [4.059, 6.213, 7.219], [3.182, 5.435, 2.231], [0.8, 4.258, 6.877], [2.259, 5.3, 5.313], [0.24, 3.066, 9.054], [2.589, 2.539, 4.74], [5.899, 9.018, 9.055], [4.583, 3.199, 3.043], [2.255, 3.037, 0.829], [3.367, 10.101, 9.204], [10.197, 6.781, 1.911], [3.373, 11.077, 6.741], [8.544, 1.365, 7.126], [1.266, 6.45, 8.061], [10.011, 3.567, 4.428], [4.563, 8.872, 6.324], [9.221, 3.64, 7.825], [3.885, 2.21, 10.493], [3.993, 9.92, 3.818], [7.541, 7.219, 7.816], [1.478, 7.724, 0.142], [9.902, 8.98, 8.134], [3.609, 3.555, 6.815], [8.196, 10.136, 9.339], [8.565, 1.447, 2.215], [5.382, 0.977, 8.587], [5.811, 6.596, 10.572], [5.958, 3.965, 9.141], [0.605, 5.158, 0.513], [1.555, 10.725, 4.42], [5.667, 1.164, 1.401], [6.708, 10.654, 3.092], [7.476, 4.49, 2.937], [2.461, 1.648, 8.386], [5.787, 2.7, 6.641], [9.541, 1.314, 9.719], [7.896, 3.026, 11.07], [3.379, 0.974, 2.244], [0.055, 2.319, 0.212], [8.458, 8.425, 2.722], [9.44, 11.165, 0.512], [7.058, 9.271, 0.622], [0.503, 1.898, 2.969], [6.114, 6.55, 2.142], [1.525, 9.565, 6.921], [10.354, 6.187, 9.797], [1.6, 0.487, 10.332], [0.926, 9.459, 9.4]], "Ta": [[2.227, 6.317, 3.698], [4.359, 2.972, 5.064], [1.913, 10.969, 8.303], [8.654, 3.074, 3.289], [0.597, 3.743, 1.614], [10.216, 1.842, 7.85], [2.514, 5.078, 7.47], [0.699, 0.037, 2.881], [8.281, 6.688, 6.022], [1.748, 2.376, 10.141], [4.644, 7.093, 5.656], [5.751, 8.408, 10.82], [7.914, 9.075, 7.773], [10.94, 7.048, 0.166], [9.316, 1.955, 0.338]]}}, "structure_relaxed_by_dft": {"cubic_cell_side_angstrom": 11.06, "positions_angstrom": {"Hf": [[10.972, 7.91, 6.788], [4.346, 2.438, 8.176], [10.043, 7.688, 3.603], [6.467, 4.423, 10.366], [10.674, 5.012, 8.238], [7.874, 6.272, 1.864], [5.051, 10.064, 7.898], [10.289, 10.326, 9.97], [0.612, 3.093, 5.061], [8.452, 9.544, 1.348], [2.529, 9.646, 11.044]], "Nb": [[7.23, 3.081, 6.842], [5.16, 0.091, 2.577], [2.78, 9.945, 5.177], [4.748, 5.178, 2.643], [4.187, 2.406, 1.05]], "O": [[7.447, 4.854, 6.273], [2.429, 4.238, 9.021], [2.609, 8.108, 4.887], [8.689, 6.149, 4.133], [0.409, 7.04, 4.969], [9.292, 8.233, 5.564], [4.279, 8.828, 0.573], [9.732, 6.193, 6.984], [10.214, 8.709, 0.325], [1.377, 10.297, 1.528], [9.973, 9.745, 3.045], [7.039, 9.948, 7.342], [4.989, 4.637, 4.521], [7.884, 5.463, 0.03], [9.663, 3.732, 1.736], [7.429, 2.634, 4.933], [0.917, 7.508, 2.577], [10.743, 1.812, 6.235], [11.016, 0.245, 8.205], [4.125, 6.875, 3.646], [6.265, 7.121, 5.363], [5.12, 4.15, 0.795], [1.056, 4.622, 3.521], [5.156, 1.26, 4.081], [4.129, 6.381, 7.362], [2.981, 5.49, 2.186], [0.878, 4.298, 6.641], [2.74, 5.74, 5.409], [0.174, 3.047, 8.864], [2.499, 2.3, 4.829], [5.89, 8.82, 9.371], [4.007, 3.216, 2.839], [2.195, 2.921, 0.911], [3.405, 9.989, 9.154], [9.893, 6.529, 1.802], [3.313, 11.026, 6.713], [8.13, 1.458, 7.299], [1.162, 6.54, 7.745], [9.849, 3.638, 4.404], [4.457, 8.916, 6.249], [9.05, 3.69, 7.911], [3.861, 2.439, 10.203], [3.933, 10.106, 3.71], [7.56, 7.225, 7.793], [1.833, 7.776, 0.11], [9.751, 8.946, 8.312], [3.588, 3.674, 6.673], [8.271, 9.955, 10.231], [8.445, 1.674, 2.378], [5.322, 0.8, 8.487], [5.317, 6.135, 10.043], [6.107, 3.591, 8.499], [0.844, 5.2, 0.771], [1.247, 10.655, 4.274], [5.807, 1.696, 1.62], [6.68, 10.269, 2.035], [7.083, 4.535, 2.72], [2.374, 1.666, 8.254], [5.473, 2.305, 6.379], [9.453, 1.225, 9.792], [7.655, 2.795, 10.909], [3.72, 0.446, 1.298], [0.005, 2.602, 0.179], [8.16, 8.129, 2.725], [9.888, 0.17, 0.955], [7.434, 7.964, 0.38], [0.398, 1.923, 2.958], [5.752, 6.572, 1.681], [1.319, 9.48, 6.784], [10.584, 6.208, 9.845], [1.593, 0.624, 10.281], [1.051, 9.47, 9.505]], "Ta": [[2.044, 6.479, 3.699], [4.283, 2.831, 4.842], [1.844, 10.785, 8.205], [8.326, 3.251, 3.433], [0.587, 3.735, 1.814], [9.881, 1.859, 7.924], [2.584, 5.21, 7.354], [0.246, 0.002, 2.696], [8.062, 6.629, 5.908], [1.687, 2.522, 10.014], [4.402, 7.12, 5.608], [5.614, 7.678, 11.001], [7.809, 8.883, 8.596], [0.149, 7.015, 0.377], [9.186, 2.08, 0.565]]}}, "run_times": ["melt and quench on the learned potential PET-MAD-S 1.6 (with VASP's single points, to correct its pressure), 6 runs (100 to 103 atoms): 8,158 to 10,498 s each on 4 vCPUs (AMD EPYC).", "r²SCAN+rVV10 relaxation in VASP, 6 runs (100 to 103 atoms): 581 to 3,991 s each on 16 vCPUs (AMD EPYC, Intel Xeon).", "r²SCAN response to a field in VASP, 4 runs (100 to 103 atoms): 1,042 to 2,178 s each on 16 vCPUs (AMD EPYC, Intel Xeon).", "r²SCAN+rVV10 force constants in VASP, 4 runs (100 to 103 atoms): 520 to 945 s each on 16 vCPUs (AMD EPYC, Intel Xeon).", "r²SCAN+rVV10 elastic constants in VASP, 6 runs (100 to 103 atoms): 823 to 2,388 s each on 16 vCPUs (AMD EPYC).", "HSE06 levels in VASP, 4 runs (100 to 103 atoms): 221 to 449 s each on 16 vCPUs (AMD EPYC).", "r²SCAN optical spectrum in VASP, 4 runs (100 to 103 atoms): 493 to 650 s each on 16 vCPUs (AMD EPYC, Intel Xeon)."]}